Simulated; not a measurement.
{"formula": "CuAl2", "space_group": "Fm-3m", "property": "relaxed structure and formation energy", "method": {"name": "r²SCAN", "program": "dft", "known_error": "On alloys and other crystals with few anions or none in our tests, it missed measured formation enthalpies by 0.05 eV per atom and volumes by 1.5% on average. Its competing phases and elements may have used one too. Put on one zero, their energies agreed within 0.13 meV per atom in nine of ten, but about one magnetic run in fifty ended in another state."}, "notes": ["A learned potential took the relaxation's first steps, and DFT finished it. No distortion of lower symmetry was looked for, except any that an order of spins or orbitals brings, so the crystal may be unstable against one.", "The hull is built from a list of measured and predicted phases of these elements, in the same method. Most of those were relaxed by a learned potential and then loosely by DFT, which in a few left the potential's cell as it was.", "In our tests the cohesive energies of 22 transition metals missed by 0.4 eV per atom on average, and a compound carries its elements' errors in proportion.", "The states at the Fermi level are averaged over about 0.1 eV.", "The formation energy is relative to fcc Cu and fcc Al.", "The relaxed crystal is itself among the listed phases, one from the Materials Project."], "values": {"formation_energy_eV_per_atom": -0.211, "energy_above_hull_meV_per_atom": 0, "cohesive_energy_eV_per_atom": 3.9, "band_gap_eV": 0.0, "states_at_fermi_level_per_eV_per_atom": 0.27, "unenhanced_sommerfeld_coefficient_mJ_per_K2_per_mol_of_atoms": 0.64, "density_g_per_cm3": 4.14, "volume_Å3_per_atom": 15.72, "magnetic_order": "none", "dimensions_of_bonding": 3, "is_polar": false, "nearest_neighbours_Å": {"Cu–Al": 2.48}, "neighbours": {"Cu": "8 Al at 2.48 Å [cube]", "Al": "4 Cu at 2.48 Å and 6 Al at 2.87 Å"}, "lowest_mixture_of_other_formulas": [{"formula": "Cu2Al3", "space_group": "P-3m1", "share_of_atoms": 0.833, "formation_energy_eV_per_atom": -0.192, "structure_is_from": "the Materials Project"}, {"formula": "Al", "share_of_atoms": 0.167}], "energy_above_that_mixture_meV_per_atom": -51}, "measured": ["Measured on Al2Cu (Al2Cu type, I4/mcm): band gap 0 eV (a metal, no gap).", "Measured on CuAl2 (khatyrkite, I4/mcm): density 4.42 g/cm³ (calculated from X-ray cell, natural crystal with minor Zn).", "Measured on Al2Cu (θ, tetragonal, I4/mcm): density 4.34 g/cm³.", "Measured on CuAl2 (θ, I4/mcm): density 4.27 g/cm³.", "Measured on Al2Cu (θ, I4/mcm): formation enthalpy -40.2 kJ/mol.", "Measured on Al2Cu (θ, I4/mcm): formation enthalpy -40.2 kJ/mol, or -0.139 eV/atom.", "Measured on CuAl2 (I4/mcm): formation enthalpy -9.75 kcal/mol (298 K).", "Measured on Al2Cu (I4/mcm): volume 14.96 Å³/atom (diffraction)."], "structure": {"cell": {"a": 5.735}, "sites": [["Cu", "4a", 0, 0, 0], ["Al", "8c", 0.25, 0.25, 0.25]], "relaxed_in": "r²SCAN", "before_relaxation": {"source": "a calculated one from the Materials Project", "space_group": "Fm-3m", "cell": {"a": 5.729}, "sites": [["Cu", "4a", 0, 0, 0], ["Al", "8c", 0.25, 0.25, 0.25]]}}, "notes_on_the_results": {"notes": ["Learned potentials relaxed some other structures of this formula and put them higher, and DFT didn't calculate them, so one may still be lower. The nearest are in space groups I4/mcm and P4/mmm, and are estimated to lie about 55 and 175 meV per atom higher.", "No lower state came from starting with parallel spins."]}, "run_times": {"relaxation_and_ground_state": ["The learned potential PET-MAD, first guess at the structure, which DFT may not use (3 atoms): 12 s on 4 vCPUs (Intel Xeon).", "r²SCAN single point, 4 runs (3 atoms): from 4 s (9×9×9 k-mesh, light settings) to 5 s (9×9×9 k-mesh, spin-polarised, light settings) on 4 vCPUs (AMD EPYC), summing to 18 s.", "r²SCAN relaxation, 2 runs (3 atoms): 5 s (9×9×9 k-mesh, 5 steps) and 8 s (16×16×16 k-mesh, 4 steps) on 4 vCPUs (AMD EPYC).", "r²SCAN single point with band energies (3 atoms, 1,024 k-points, bands at 145 k-points): 5 s on 4 vCPUs (AMD EPYC).", "Together these used 3.2 vCPU-minutes."]}}